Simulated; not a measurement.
{"material": "amorphous Si₅₃Al₄₇ oxynitride with 18% N", "family": "silicate glasses and oxynitrides", "design": {"base": "Si", "second": "Al", "second_percent": 47, "third": null, "third_percent": 0, "fourth": null, "fourth_percent": 0, "nitrogen": 18}, "nominal_atomic_percent": {"Al": 17.94, "N": 11.13, "O": 50.69, "Si": 20.23}, "method": "The learned potential PET-MAD-S 1.6 cooled 6 melts of about 99 atoms (starting temperature 3500 to 4400 K) at 77 to 96 K/ps, with its pressure corrected to DFT's, to 45% of their starting temperature, and then to 300 K in a few ps. r²SCAN+rVV10 then relaxed each glass's atoms and volume at 0 K. Springs kept the hot anions from pairing. So fast a quench leaves more disorder than a real glass has, and the composition may really crystallise or unmix. VASP then calculated the cells in r²SCAN+rVV10 at one k-point, without spin. A cell counts as relaxed if no force is over 0.15 eV/Å. A learned potential proposes how the ions follow a strain or a field, and directions in which it slides are pinned. That can leave one cell's modulus a fifth too high. The moduli are Voigt's averages, an upper bound. Neighbours are counted within 1.32 times the cation's usual distance to its three nearest anions, and their means are over the cations. The mean bond length averages each kind of bond's median. The formation energy is from the elements' crystals and molecules, whose runs had their own cutoff and k-meshes, with no correction. The electrons' responses are plain r²SCAN's. The spectrum is of independent electrons on a finer mesh, with the empty bands raised by HSE06's shift. Tauc's line is fitted where α is 30,000 to 200,000 per cm, and no gap is given where it ends well below the cells' lowest transitions. The index is at 633 nm, from ε∞ in a finite field, with that spectrum's dispersion.", "check_against_measurements": {"summary": "Against measurements on dense films and bulk glasses of oxides and oxynitrides, this method's mean error, and its root-mean-square error in a change, were: density 1% low and 5% (45 cases); Young's modulus 18% low and 21% (29 cases); index 1% high and 3% (34 cases); dielectric constant κ 3% low and 37% (76 cases); Tauc gap 13% low and 23% (31 cases, and 1 with no value). Over amorphous materials of all sorts, they were 1% high and 2% for 50 bond lengths, and 1% high and 13% for 53 coordination numbers. No formation energy or thermal conductivity was compared.", "properties": {"density": {"bar": "met", "least_change_taken_as_resolved": "12%"}, "Young's modulus": {"bar": "missed, with an error in a change of 21% (23% among films), against a bar of 11% and 64% for predicting no change", "least_change_taken_as_resolved": "26%"}, "refractive index": {"bar": "missed, with an error in a change of 4.1% among films, against a bar of 3.5% and 19% for predicting no change", "least_change_taken_as_resolved": "7%"}, "dielectric constant κ": {"bar": "missed, with an error in a change of 37% (45% among films), against a bar of 15% and 90% for predicting no change", "least_change_taken_as_resolved": "45%"}, "Tauc gap": {"bar": "missed, with an error in a change of 23%, against a bar of 9% and 39% for predicting no change", "least_change_taken_as_resolved": "26%"}, "mean bond length": {"bar": "missed, with an error in a change of 2.7% among films, against a bar of 2% and 22% for predicting no change", "least_change_taken_as_resolved": "4%"}, "mean coordination number": {"bar": "missed, with an error in a change of 13% (15% among films), against a bar of 10% and 69% for predicting no change", "least_change_taken_as_resolved": "17%"}}}, "density_g_per_cm3": {"mean": 2.801, "standard_error": 0.05, "cells": 6}, "youngs_modulus_gpa": {"mean": 131.71, "standard_error": 6.965, "cells": 6}, "refractive_index": {"mean": 1.675, "standard_error": 0.013, "cells": 4}, "static_dielectric_constant": {"mean": 6.945, "standard_error": 0.31, "cells": 4}, "tauc_gap_ev": {"mean": 5.82, "standard_error": 0.07, "cells": 4}, "mean_coordination": {"mean": 4.168, "standard_error": 0.032, "cells": 6}, "mean_bond_length_angstrom": {"mean": 1.735, "standard_error": 0.005, "cells": 6}, "formation_energy_ev_per_atom": {"mean": -2.661, "standard_error": 0.008, "cells": 6}, "reuss_lower_bound_on_youngs_modulus_gpa": 124.827, "neighbours": {"Al": {"N": {"number": 0.915, "median_distance_angstrom": 1.869}, "O": {"number": 3.425, "median_distance_angstrom": 1.812}}, "N": {"Al": {"number": 1.47, "median_distance_angstrom": 1.869}, "Si": {"number": 1.758, "median_distance_angstrom": 1.716}}, "O": {"Al": {"number": 1.21, "median_distance_angstrom": 1.812}, "Si": {"number": 1.22, "median_distance_angstrom": 1.63}}, "Si": {"N": {"number": 0.967, "median_distance_angstrom": 1.716}, "O": {"number": 3.05, "median_distance_angstrom": 1.63}}}, "spectrum": {"note": "Near and below the gap it includes the defect states that so fast a quench leaves.", "photon_energy_ev": [4.8, 5.3, 5.8, 6.3, 6.8, 7.3, 7.8, 8.3, 8.8], "epsilon_2": [0.001, 0.011, 0.034, 0.087, 0.212, 0.436, 0.691, 1.016, 1.347]}, "notes_on_the_results": {"remarks": ["HSE06's highest filled and lowest empty levels at Γ, which may be a defect's, lie 4.60, 5.32, 4.82, 5.06 eV apart in the cells. It puts the six levels on each side of the gap 1.01 eV further apart, on average, than r²SCAN does.", "Tauc's line is fitted to the cells' mean r²SCAN spectrum of independent electrons, raised by that much, where α is 30,000 to 200,000 cm⁻¹. α first reaches 10,000 cm⁻¹ at 5.95 eV and 100,000 cm⁻¹ at 7.45 eV.", "The cells' own indices are 1.674, 1.693, 1.695, 1.638, and those cells' mean density is 2.842 g/cm³."]}, "run_times": ["melt and quench on the learned potential PET-MAD-S 1.6 (with VASP's single points, to correct its pressure), 6 runs (97 to 102 atoms): 5,335 to 7,979 s each on 4 vCPUs (AMD EPYC).", "r²SCAN+rVV10 relaxation in VASP, 6 runs (97 to 102 atoms): 202 to 482 s each on 16 vCPUs (AMD EPYC, Intel Xeon).", "r²SCAN response to a field in VASP, 4 runs (97 to 102 atoms): 659 to 1,194 s each on 16 vCPUs (AMD EPYC).", "r²SCAN+rVV10 force constants in VASP, 4 runs (97 to 102 atoms): 360 to 800 s each on 16 vCPUs (AMD EPYC, Intel Xeon).", "r²SCAN+rVV10 elastic constants in VASP, 6 runs (97 to 102 atoms): 578 to 1,624 s each on 16 vCPUs (AMD EPYC, Intel Xeon).", "HSE06 levels in VASP, 4 runs (97 to 102 atoms): 79 to 144 s each on 16 vCPUs (AMD EPYC, Intel Xeon).", "r²SCAN optical spectrum in VASP, 4 runs (97 to 102 atoms): 404 to 691 s each on 16 vCPUs (AMD EPYC)."]}